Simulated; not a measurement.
{"film": "amorphous Al–Sn–Zn oxide (Al:Sn:Zn = 1:2:4)", "defect": "one added H", "series": "Added H atoms in amorphous Al–Sn–Zn oxide (Al:Sn:Zn = 1:2:4), from site to site", "method": "Plane-wave PAW DFT in our DFT code, at the one k-point (¼, ¼, ¼) and at the film's own fixed lattice. r²SCAN found the structures, with the middle of a smooth cutoff at 330 eV in the searches and then at 540 eV. HSE06, DD-PBE0 and HISS are single points at those structures, at 510 eV. DD-PBE0 has 1/ε∞ = 0.287 of exact exchange, by the film's calculated ε∞, and HISS is a double range-separated hybrid. An even number of electrons was relaxed without spin, and then tested for a lower magnetic state in r²SCAN, but in the hybrids only at saddles with a narrow gap. \"HSE06, relaxed\" is no single point, but has each structure converged again in HSE06. At each charge DFT relaxed starting structures about the site, and for a full shell that stayed there a learned potential proposed more. The lowest form at the site was taken, which needn't be the lowest in the cell. Where hops were searched, it then settled, step by step, into any lower minimum that it reaches with its electrons kept, either over less than 0.2 eV or, if that minimum is no hop away, by a way no higher than its lowest hop. Values are for the settled form unless they say otherwise. H was searched throughout one sphere, of radius 3.5 Å about an O, so its forms lie at different places. At +1 it's a hydroxyl. At −1 it was searched as H⁻ on metal, and separately as a hydroxyl beside two electrons that metals trap within 4.2 Å of the H, and a level takes the lower of those in each method unless it says otherwise. That second search mostly began by drawing two metals together as the O between them made way, or by making room for a lone pair on any Sn, Sb or Ge. It had no learned potential, hops or settling, so how fast its form arises is unknown, and charge 0 wasn't started from it. A formation energy has the Fermi level at the conduction edge, counts O from ½O₂ and H from ½H₂ at rest, and has Kumagai and Oba's correction for a charge's images. A level (q/q′) is the Fermi level at which those charges tie. Levels are counted from the same method's conduction edge in the perfect cell, with its atoms at rest, so a negative one is in the gap and a positive one in the band. That edge is at Γ, from a 2×2×2 mesh. Electrons that spread over more than a quarter of the atoms are the band's, and give no value. Atoms' shares and charges, lengths and harmonic wavenumbers are r²SCAN's. A free energy adds the ideal gas and three modes for each atom that comes or goes, and no other change in the film's vibrations or edges. To see whether the glass itself had relaxed, each full shell's form was undone, with any missing O put back in the best of up to 25 holes. A form one hop away wasn't, and may include such a gain. It's the end of one of the lowest few hops, and others may end lower. A metal counts as bonded to O and to H within 2.35 and 2.2 Å for Al, 2.6 and 2.35 Å for Sn and 2.5 and 2.25 Å for Zn. A bond to O is broken or made if it passes that by 0.15 Å on both sides. Coordinates are in Å from the O, the vacant site, the H or the middle of two H.", "film's_making": "The film is modelled by 6 cubic and periodic cells of 165 atoms, with no surface and no hydrogen of their own. They're fully oxidised (Al at +3, Sn at +4, Zn at +2), so no cation dopes them, and they have no carriers. A learned potential cooled each from a melt, at 30 K/ps from 1,900 to 700 K, at no pressure. Its cations began mixed at random, and cells so small can't show whether they would separate. r²SCAN relaxed the cells to zero pressure, though a cube keeps a shear stress, mostly of 1 to 2 GPa, and aged them: it put a vacancy (neutral, and +2) or a proton at each O, or a hydride beside each metal atom, relaxed, undid that and relaxed again, and kept forms that were over 0.04 eV lower with no O–O or metal–metal bond. A wider search can still find lower ones. A sputtered or ALD film isn't made so, and its structure may differ.", "known_errors": "A random sample of defects was repeated, across some tens of amorphous oxides of In or Sn with various other cations. At the same structures, 34 r²SCAN levels differed in VASP by 0.03 eV, and 70 formation energies by 0.05 (root mean squares; 2 and 4% of the gap). From each method's conduction edge, 136 levels lay on average 0.53 eV higher in r²SCAN than in the RPA with G₀W₀'s edge, and 0.38 higher in HSE06 (20 and 14% of G₀W₀'s gap). DD-PBE0's and HISS's differed from the RPA's by 2 and 4% of it (root mean squares), though their gaps are 19 and 23% wider. None of those was a one-electron level, or that of a hydroxyl's own search. At 16 sites in ten oxides with other cations than In, Ga and Zn, about 50% more starts were added to r²SCAN's search for a hydroxyl at −1. Fourteen kept their energy within 0.05 eV. One came out 0.09 eV higher, and one 0.74 lower, which lowers its level by about a third of r²SCAN's gap. The following tests are of the same methods in amorphous In–Ga–Zn oxides. At 34 sites r²SCAN's search was repeated with twice the effort and another seed. Of their 60 forms, 49 kept their energy within 0.05 eV. Seven came out lower, by up to 0.4 eV (about 30% of r²SCAN's gap), and four higher, by up to 0.75. Forms in five compositions were relaxed again in cells eight times as large, in r²SCAN at the lower cutoff and with no new search. Some bare vacancies then gave their electrons to the band, and fell by 0.4 to 1.5 eV (30% of r²SCAN's gap or more), so the small cell can hold forms that a film wouldn't. They were all three neutral ones whose filled level lay within 0.3 eV of the conduction edge, three of 13 from there to 0.7, and seven of nine at +1 within 0.6, but none of 13 deeper forms. With electrons kept at the defect, 39 levels moved by 0.05 eV (root mean square; 4% of that gap), and 81 formation energies by 0.06, but 20 others, in which more than five atoms move over 0.5 Å, by 0.18 (15%). Those tests were made before the hydroxyl was searched at −1. With about twice the starts its energy stayed within 0.05 eV at 17 of 24 sites, fell at six, by up to 0.3 eV (about 25% of r²SCAN's gap), and rose at one, by 0.4. A site then also starts from the whole cell's other minima, which lowered about one in eight, by a median of 0.3 eV and up to 1.2. Others may be missed by as much. In cells eight times as large, 20 forms with two electrons trapped beside one H were relaxed again too. Five of the nine whose filled level lay over r²SCAN's conduction edge or within 0.3 eV of it gave them to the band, but none of 11 deeper ones. With their electrons kept, their levels moved by 0.05 eV (root mean square; 3% of r²SCAN's gap). With the hydroxyl, 13 r²SCAN levels differed in VASP by 0.02 eV (2% of the gap), and 11 lay on average 0.57 eV over the RPA's, HSE06's 0.36 over, DD-PBE0's 0.04 under and HISS's 0.06 over (19, 12, 1 and 2% of G₀W₀'s gap). The correction for images puts its whole charge at the H, which by a model of two point charges lowers its level by about 0.02 eV.", "lab_check": "Nothing that this method gives for defects in this film has been checked against measurements. Against six measured amorphous oxides with Sn or Mg, HSE06's gaps were on average 31% too narrow, and HISS's and DD-PBE0's 12 and 15% off (root mean squares). What follows is of the same method in oxides of In, Ga and Zn alone. We found no measured thermodynamic level or formation energy of this defect in an amorphous film, so those and their trends with composition are unchecked. r²SCAN and HSE06 make H a shallow donor in crystalline ZnO, In₂O₃ and β-Ga₂O₃, as H or muonium is observed to be, while DD-PBE0 and HISS put its (+1/−1) level 0.3 eV under β-Ga₂O₃'s conduction edge. In dense amorphous InGaZnO₄ each method makes the lowest H⁺ stabler than the lowest H⁻ up to the conduction edge, in all eight cells, and in HSE06 no neutral atom was stable at any of 58 sites, as measured carriers and muons imply. A hydroxyl beside two trapped electrons, which was searched after that check, is stabler than the cell's lowest H⁺ at the edge in one of them in DD-PBE0 and HISS, and in none in r²SCAN or HSE06. With no bar set, H⁻'s filled level there (at the 50 or so sites where it stood out from the valence band) was on average 27% shallower in HSE06 than a measured state that grows with H but may be OH's, and 3 to 6% deeper in HISS and DD-PBE0. Five of hydrogen's harmonic wavenumbers in crystalline ZnO and In₂O₃ were 5.3% from measured ones in r²SCAN (root mean square, with the stretches' anharmonicity taken out), which just misses our bar of 5%. HSE06's gap of amorphous InGaZnO₄ is 21% under measured ones, and DD-PBE0's and HISS's are 8 to 9% over.", "cell": {"atoms": "Al10 Sn20 Zn40 O95", "side_Å": 12.65, "film's_density_g/cm³": 5.56}, "site": "cell 6, site 159, an O that was chosen at random, apart from its cell's others", "cell's_gap_eV": {"r²SCAN": 1.59, "HSE06": 2.75, "DD-PBE0": 3.82, "HISS": 3.7, "HSE06, relaxed": 2.8}, "calculated_static_permittivity_in_the_correction": 12.4, "charges": [{"charge": "+1", "starting_structures": "53, of which 10 went to another place or bonding", "hydrogen_is": "a hydroxyl", "hydrogen": [{"nearest_O_Å": 1.007, "next_O_Å": 1.61, "between_those_O_Å": 2.62, "nearest_O's_metals": "Zn at 2.01 Å (4 O), Zn at 2.07 Å (4 O), Sn at 2.21 Å (6 O)", "Bader_charge_e": 0.61}], "from_the_chosen_site_Å": 2.6, "film's_change": {"furthest_move": "O by 0.33 Å"}, "atoms_within_3.5_Å_xyz": "H 0.00 0.00 0.00; O -0.99 0.05 -0.15; O 1.61 -0.05 0.07; Zn -0.46 1.64 -1.37; Zn 1.19 -0.69 1.86; Zn -1.94 -1.15 1.15; Sn -1.23 -1.38 -1.82; O 0.47 -2.32 -1.12; O 0.73 2.58 -0.30; O -0.39 0.27 -2.76; Zn 2.21 -1.41 -1.18; O -0.26 -1.99 2.08; Sn 2.54 1.76 0.11; Zn -0.28 -3.23 0.41; O -2.09 -2.50 -0.25; O 1.46 0.91 2.91", "H's_wavenumbers_cm⁻¹": [2892, 1240, 1054], "formation_energy_eV": {"r²SCAN": -0.63, "HSE06": -0.44, "DD-PBE0": 0.0, "HISS": -0.08, "HSE06, relaxed": -0.41}, "of_which_the_images'_correction_in_r²SCAN_eV": 0.13, "a_lower_form_one_hop_away": {"hop": "the proton moves to another O", "barrier_in_r²SCAN_eV": 0.62, "formation_energy_eV": {"r²SCAN": -0.76, "HSE06": -0.53, "DD-PBE0": -0.08, "HISS": -0.14, "HSE06, relaxed": -0.49}}, "to_add_for_a_free_energy_eV": {"for its H, against 0.05 bar of H₂": {"100 °C": 0.44}}}, {"charge": "0", "searched_without": "any start from the hydroxyl beside trapped electrons, which with one electron may be a form too, and the lowest", "starting_structures": "2, of which 1 trapped their charge elsewhere in the film and 1 gave electrons to the conduction band", "no_form": "r²SCAN found none here, and the hybrids weren't tried."}, {"charge": "−1", "searched_as": "H⁻ on metal", "starting_structures": "45, of which 9 went to another place or bonding and 5 gave electrons to the conduction band", "hydrogen_is": "H on metal", "hydrogen": [{"nearest_O_Å": 2.579, "its_metals": "Zn at 1.66 Å (3 O), Zn at 1.73 Å (3 O)", "Bader_charge_e": -0.46}], "from_the_chosen_site_Å": 2.91, "film's_change": {"furthest_move": "O by 2.50 Å", "move_over_0.5_Å": "2 O and 1 Zn", "bonds_broken": "1 Sn–O and 2 Zn–O", "bonds_made": "2 Sn–O and 2 Zn–O"}, "atoms_within_3.5_Å_xyz": "H 0.00 0.00 0.00; Zn -1.51 -0.52 0.44; Zn 0.53 1.34 -0.95; Sn -0.20 -1.56 -1.83; O 2.58 -0.06 0.13; O 0.65 0.15 -2.53; O -1.20 -2.39 -0.20; O -2.65 1.03 -0.10; Zn 2.18 -0.70 1.90; O 1.41 -2.43 -0.97; O 1.67 2.54 -0.08; O -2.19 -0.01 2.16; O -1.88 -0.74 -2.46; Zn 0.56 -3.07 0.70; Zn -1.85 1.94 1.77; O -0.77 2.50 -1.99; O 1.02 -2.14 2.33", "H's_wavenumbers_cm⁻¹": [1630, 897, 598], "highest_filled_Kohn–Sham_level_with_over_8%_on_H,_where_near_or_over_the_valence_edge_eV": {"HSE06": -2.65, "DD-PBE0": -3.71, "HISS": -3.54, "HSE06, relaxed": -2.71}, "formation_energy_eV": {"r²SCAN": 0.57, "HSE06": 0.41, "DD-PBE0": -0.06, "HISS": 0.05, "HSE06, relaxed": 0.37}, "of_which_the_images'_correction_in_r²SCAN_eV": 0.09, "a_lower_form_one_hop_away": {"hop": "from H on metal to a hydroxyl", "barrier_in_r²SCAN_eV": 1.1, "formation_energy_eV": {"r²SCAN": -0.07, "HSE06": -0.23, "DD-PBE0": -0.64, "HISS": -0.41, "HSE06, relaxed": -0.27}}, "to_add_for_a_free_energy_eV": {"for its H, against 0.05 bar of H₂": {"100 °C": 0.31}}}, {"charge": "−1", "searched_as": "a hydroxyl beside two trapped electrons", "starting_structures": "103, of which 16 went to another place or bonding, 34 gave electrons to the conduction band and 4 trapped their charge elsewhere in the film", "hydrogen_is": "a hydroxyl", "hydrogen": [{"nearest_O_Å": 0.987, "next_O_Å": 1.62, "between_those_O_Å": 2.59, "nearest_O's_metals": "Zn at 1.99 Å (4 O), Zn at 2.01 Å (3 O)", "Bader_charge_e": 0.61}], "trapped_electrons": {"of_the_highest_filled_level": "Sn with 4 O has 32% (and gains 1.09 e)"}, "from_the_chosen_site_Å": 3.33, "film's_change": {"furthest_move": "O by 1.84 Å", "move_over_0.5_Å": "3 O and 2 Zn", "bonds_broken": "3 Sn–O and 4 Zn–O", "bonds_made": "2 Sn–O and 1 Zn–O"}, "atoms_within_3.5_Å_xyz": "H 0.00 0.00 0.00; O -0.78 -0.32 -0.50; O 1.48 0.29 0.59; Zn -1.41 1.39 -1.31; Zn 0.00 -1.97 -1.35; Zn 1.05 -1.31 1.70; O -0.54 1.44 2.30; Sn 1.31 2.16 1.47; Sn 2.80 0.09 -1.00; O 1.93 -1.77 -1.64; O 1.71 1.09 -2.37; O -0.74 -1.61 2.62; O 0.61 3.12 -0.15; Zn -2.31 2.05 1.53", "H's_wavenumbers_cm⁻¹": [3230, 1182, 825], "trapped_electrons'_Kohn–Sham_level_eV": {"r²SCAN": -0.74, "HSE06": -1.43, "DD-PBE0": -2.39, "HISS": -2.01, "HSE06, relaxed": -1.48}, "formation_energy_eV": {"r²SCAN": 0.5, "HSE06": 0.17, "DD-PBE0": -0.28, "HISS": -0.16, "HSE06, relaxed": 0.12}, "of_which_the_images'_correction_in_r²SCAN_eV": 0.06, "to_add_for_a_free_energy_eV": {"for its H, against 0.05 bar of H₂": {"100 °C": 0.44}}, "relaxed_at_+1,_in_r²SCAN_at_the_lower_cutoff": {"over_the_form_given_at_+1_eV": 0.55, "film's_furthest_atom_from_its_first_place_Å": 0.81}}], "level_(+1/−1)_from_the_conduction_edge_eV": {"r²SCAN": 0.57, "HSE06": 0.31, "DD-PBE0": -0.14, "HISS": -0.04, "HSE06, relaxed": 0.26}, "that_level_with_each_form_at_−1_eV": {"searched as H⁻ on metal": {"r²SCAN": 0.6, "HSE06": 0.43, "DD-PBE0": -0.03, "HISS": 0.06, "HSE06, relaxed": 0.39}, "searched as a hydroxyl beside two trapped electrons": {"r²SCAN": 0.57, "HSE06": 0.31, "DD-PBE0": -0.14, "HISS": -0.04, "HSE06, relaxed": 0.26}}, "that_level_with_the_lower_forms_one_hop_away_eV": {"r²SCAN": 0.34, "HSE06": 0.15, "DD-PBE0": -0.28, "HISS": -0.14, "HSE06, relaxed": 0.11}, "stable_charge_at_the_conduction_edge,_before_any_hop": {"r²SCAN": "+1", "HSE06": "+1", "DD-PBE0": "−1", "HISS": "−1", "HSE06, relaxed": "+1"}, "those_methods_agree_on_it": false, "repeats": [{"method": "Exact exchange with RPA correlation in our DFT code, on r²SCAN's orbitals, with a screening cutoff of 200 eV and at the same k-point and structures. The program warns of so coarse a mesh, but in one InGaZnO₄ cell a 2×2×2 one moved a level and two barriers by under 0.01 eV (about 1% of a barrier). The gap and the edge are G₀W₀'s, on r²SCAN, with a 2×2×2 mesh and a screening cutoff of 100 eV, and the images' correction is r²SCAN's.", "cell's_gap_eV": 3.25, "level_(+1/−1)_with_the_first_form_at_−1,_from_the_conduction_edge_eV": -0.03}], "notes": ["In the first form at −1, the film doesn't go back once the defect is undone, but in r²SCAN stays 0.12 eV over where it began."], "note_on_the_runs": "A run of rough relaxations has up to four, with the time of all and the steps of the longest.", "run_times": ["rough r²SCAN relaxations of a search, in our DFT code, 61 runs (165 to 166 atoms): 57 to 1,599 s each on 4 vCPUs (AMD EPYC, Intel Xeon).", "relaxations with a learned potential, and not DFT, 2 runs (166 atoms): 6 to 7 s each on one shared H100.", "r²SCAN relaxation and single point, in our DFT code, 6 runs (165 to 166 atoms): 143 to 645 s each on 8 vCPUs (AMD EPYC, Intel Xeon).", "single points in HSE06, DD-PBE0, HISS, with the search for lower states, in our DFT code, 4 runs (165 to 166 atoms): 39 to 41 s each on one H100.", "HSE06 relaxation and single point, in our DFT code, 4 runs (165 to 166 atoms): 20 to 23 s each on one H100.", "r²SCAN force constants by finite differences, in our DFT code, 3 runs (166 atoms): 328 to 693 s each on 8 vCPUs (AMD EPYC, Intel Xeon).", "the molecule H₂ in each method, in our DFT code (2 atoms): 43 s on one H200.", "single point with r²SCAN, then GW, in our DFT code (165 atoms): 36 s on one H100.", "single point with r²SCAN, then the RPA, in our DFT code, 2 runs (166 atoms): 82 to 84 s each on one H100.", "single points in r²SCAN, HSE06, DD-PBE0, HISS, with the search for lower states, in our DFT code (165 atoms): 131 s on one H100.", "single points in HSE06, with the search for lower states, in our DFT code (165 atoms): 37 s on one H100."]}